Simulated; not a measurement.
{"formula": "Pb5Zr4TiO15", "space_group": "P1", "property": "effective masses", "method": {"name": "r²SCAN without spin–orbit coupling or phonons, as the bare bands' conductivity masses, averaged over each edge's carriers at 300 K", "program": "The DFT code and BoltzTraP2 26.3.1", "known_error": "Without spin–orbit coupling, masses in compounds of Tl, Pb, Bi, Po or At can be far off, and in our tests on two lead chalcogenides were about four times the measured ones or more."}, "notes": ["A carrier's mass is the harmonic mean over directions.", "The distance to the next band is the least at one k-point, among the states within 0.1 eV of the edge.", "A density-of-states mass gives the effective density of states at 300 K, and can lie under the conductivity mass where a band isn't parabolic.", "Spin–orbit coupling on its heavy atoms can change the masses markedly.", "Values are capped at 50 mₑ. A heavier mass is only rough, and the interpolation's noise can make it far too light.", "The calculated cell is nearly 10 copies of a smaller one. That folds the bands, so the next band can be the same one, brought from another wavevector.", "The remaining notes are on the crystal's structure and ground state.", "In a wide-gap oxide of Ti, V, Nb, Ta, Mo or W, the gap in r²SCAN is typically 0 to 15% below the measured edge of absorption, by our tests."], "values": {"electron_mass_mₑ": 2.6, "electron_masses_by_direction_mₑ": {"at 5° from [1−10]": 1.1, "at 4° from [110]": 3.8, "normal to the ab plane": "over 50"}, "electron_density_of_states_mass_mₑ": 2.3, "effective_density_of_conduction_states_at_300_K_per_cm3": 8.5e+19, "distance_to_the_next_conduction_band_eV": 0.12, "hole_mass_mₑ": 1.1, "hole_masses_by_direction_mₑ": {"at 12° from the normal to the bc plane": 0.68, "at 9° from b": 1.3, "at 18° from the normal to the ab plane": 1.7}, "hole_density_of_states_mass_mₑ": 1.2, "effective_density_of_valence_states_at_300_K_per_cm3": 3.2e+19, "distance_to_the_next_valence_band_eV": 0.07}, "structure": {"cell": {"a": 5.825, "b": 5.89, "c": 24.029, "alpha": 83.4, "beta": 90.34, "gamma": 59.96}, "sites": [["Pb", "1a", 0, 0, 0], ["Pb", "1a", 0.0568, 0.8181, 0.2904], ["Pb", "1a", 0.1704, 0.603, 0.5921], ["Pb", "1a", 0.2829, 0.4014, 0.898], ["Pb", "1a", 0.3825, 0.2033, 0.1925], ["Pb", "1a", 0.4654, 0.0055, 0.4911], ["Pb", "1a", 0.5763, 0.8034, 0.795], ["Pb", "1a", 0.6695, 0.6128, 0.0954], ["Pb", "1a", 0.7619, 0.404, 0.3856], ["Pb", "1a", 0.8738, 0.2029, 0.6939], ["Zr", "1a", 0.0475, 0.8492, 0.1472], ["Zr", "1a", 0.146, 0.6434, 0.4446], ["Zr", "1a", 0.252, 0.4439, 0.7493], ["Zr", "1a", 0.4387, 0.0493, 0.3431], ["Zr", "1a", 0.5507, 0.8425, 0.6476], ["Zr", "1a", 0.6589, 0.6446, 0.9517], ["Zr", "1a", 0.8461, 0.2439, 0.5459], ["Zr", "1a", 0.9531, 0.0431, 0.8506], ["Ti", "1a", 0.3514, 0.2534, 0.0488], ["Ti", "1a", 0.7457, 0.4535, 0.2441], ["O", "1a", 0.0075, 0.3999, 0.0098], ["O", "1a", 0.0494, 0.4025, 0.5046], ["O", "1a", 0.0565, 0.9001, 0.5018], ["O", "1a", 0.0794, 0.7062, 0.805], ["O", "1a", 0.1003, 0.2053, 0.2906], ["O", "1a", 0.1144, 0.1938, 0.7932], ["O", "1a", 0.1838, 0.0029, 0.6066], ["O", "1a", 0.2332, 0.0059, 0.1021], ["O", "1a", 0.236, 0.4917, 0.1025], ["O", "1a", 0.2819, 0.2985, 0.4009], ["O", "1a", 0.3147, 0.7889, 0.3877], ["O", "1a", 0.3374, 0.7839, 0.8954], ["O", "1a", 0.4074, 0.5973, 0.2025], ["O", "1a", 0.4556, 0.6014, 0.708], ["O", "1a", 0.4641, 0.0968, 0.7056], ["O", "1a", 0.4781, 0.9216, 0.0047], ["O", "1a", 0.5013, 0.4023, 0.0004], ["O", "1a", 0.5312, 0.3875, 0.4886], ["O", "1a", 0.5855, 0.2047, 0.8101], ["O", "1a", 0.6295, 0.2122, 0.2991], ["O", "1a", 0.6346, 0.6964, 0.2961], ["O", "1a", 0.6763, 0.5018, 0.603], ["O", "1a", 0.712, 0.9907, 0.5895], ["O", "1a", 0.707, 1.0014, 0.0952], ["O", "1a", 0.7881, 0.8005, 0.3994], ["O", "1a", 0.8536, 0.7967, 0.9083], ["O", "1a", 0.8512, 0.2954, 0.9095], ["O", "1a", 0.8807, 0.1157, 0.2015], ["O", "1a", 0.9049, 0.5947, 0.1955], ["O", "1a", 0.9396, 0.5856, 0.6906]], "relaxed_in": "r²SCAN", "starting_structure": "a calculated one from the Materials Project"}, "ground_state": {"method": "r²SCAN", "program": "dft", "energy_above_hull_meV_per_atom": 35, "magnetic_order": "none"}, "notes_on_the_results": {"notes": ["Electrons: 1.09 mₑ at 5° from [1−10], 3.82 at 4° from [110] and 12000 normal to the ab plane, with a harmonic mean of 2.55. Their density-of-states mass, with all bands and valleys, is 2.26 mₑ. At the edge's own wavevector, the next band lies 0.19 eV higher. Among the states within 0.1 eV of the edge, that vertical distance falls to about 0.12 eV."]}, "run_times": {"this_property": ["r²SCAN single point with band energies, 5 runs (50 atoms, 16 k-points): from 51 s (bands at 43 k-points) to 6.4 min (bands at 320 k-points) on 16 vCPUs (AMD EPYC), summing to 20 min.", "BoltzTraP2, band interpolation and Boltzmann transport (50 atoms, 11 bands, 552 irreducible k-points): 5 s on 4 vCPUs (Intel Xeon).", "Together these used 5.4 vCPU-hours."]}}